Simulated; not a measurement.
{"formula": "CH5NaO6P2", "space_group": "P2_1/c", "property": "relaxed structure and formation energy", "method": {"name": "r²SCAN+rVV10", "program": "dft", "known_error": "On molecular and organic crystals with hydrogen in our tests, none with a Hubbard U, it put 14 formation energies 0.1 eV per atom below their measured enthalpies, and made volumes 5% too small, on average. Its competing phases and elements may have used any of our builds. Put on one zero, their energies agreed within 0.13 meV per atom in nine of ten, but about one magnetic run in fifty ended in another state."}, "notes": ["The hull is built from a list of measured and predicted phases of these elements, in the same method. Most of those were relaxed by a learned potential and then loosely by DFT, which in a few left the potential's cell as it was.", "The formation energy leaves out zero-point energy, which matters with so much hydrogen.", "The groups are judged by their atoms' distances, and leave out bonds to metals.", "A label such as Na1 counts that element's sites, in the structure's order.", "The formation energy is relative to bcc Na, H₂ molecules, graphite, black P (measured enthalpies usually start from red P or else from white P, which lies higher) and O₂ molecules.", "Our list of phases has no other structure of this formula, so none was compared.", "The gap in r²SCAN+rVV10 is typically 20 to 30% too narrow, by our tests."], "structure": {"cell": {"a": 7.931, "b": 8.024, "c": 11.272, "beta": 123.01}, "sites": [["Na", "2a", 0, 0, 0], ["Na", "2d", 0.5, 0, 0.5], ["H", "4e", 0.0805, 0.2034, 0.352], ["H", "4e", 0.1754, 0.023, 0.5948], ["H", "4e", 0.2768, 0.7364, 0.5036], ["H", "4e", 0.2807, -0.0295, 0.7742], ["H", "4e", 0.3882, 0.544, 0.739], ["C", "4e", 0.213, 0.0721, 0.697], ["P", "4e", 0.0205, 0.6238, 0.8225], ["P", "4e", 0.4035, 0.2298, 0.7453], ["O", "4e", 0.0233, 0.1784, 0.825], ["O", "4e", 0.1154, 0.7277, 0.4279], ["O", "4e", 0.1556, 0.0262, 0.3748], ["O", "4e", 0.308, 0.1155, 0.1583], ["O", "4e", 0.4556, 0.6495, 0.7979], ["O", "4e", 0.478, 0.7442, 0.0957]], "relaxed_in": "r²SCAN+rVV10", "before_relaxation": {"source": "a measured one from the Crystallography Open Database", "space_group": "P2_1/c", "cell": {"a": 8.104, "b": 8.139, "c": 11.547, "beta": 123.89}, "sites": [["Na", "2a", 0, 0, 0], ["Na", "2d", 0.5, 0, 0.5], ["H", "4e", 0.0668, 0.2136, 0.3334], ["H", "4e", 0.172, 0.029, 0.608], ["H", "4e", 0.238, 0.7411, 0.4877], ["H", "4e", 0.256, 0.002, 0.757], ["H", "4e", 0.4116, 0.5652, 0.7478], ["C", "4e", 0.2046, 0.0787, 0.6929], ["P", "4e", 0.0246, 0.6355, 0.8267], ["P", "4e", 0.3978, 0.2278, 0.7435], ["O", "4e", 0.0258, 0.1915, 0.8185], ["O", "4e", 0.1194, 0.7225, 0.4318], ["O", "4e", 0.1559, 0.0141, 0.3735], ["O", "4e", 0.3094, 0.1158, 0.1623], ["O", "4e", 0.464, 0.6475, 0.7955], ["O", "4e", 0.485, 0.7471, 0.0988]]}}, "values": {"formation_energy_eV_per_atom": -1.517, "energy_above_hull_meV_per_atom": 30, "cohesive_energy_eV_per_atom": 4.5, "band_gap_eV": 6.54, "gap_is_direct": false, "least_direct_gap_eV": 6.55, "density_g_per_cm3": 2.19, "volume_Å3_per_atom": 10.02, "magnetic_order": "none", "covalent_groups_of_non_metals_per_formula_unit": {"CH5O6P2": 1}, "dimensions_of_bonding": 3, "is_polar": false, "nearest_neighbours_Å": {"H–O": 1.02, "H–C": 1.09, "P–O": 1.5, "Na–O": 2.29}, "neighbours": {"Na1": "6 O (2 at 2.29, 2 at 2.38 and 2 at 2.52 Å) [NaO₆ octahedron, uneven bonds, angles 82 to 98°]", "Na2": "6 O (2 at 2.29, 2 at 2.30 and 2 at 2.42 Å) [NaO₆ octahedron]", "H1": "1 O at 1.02 Å, facing 1 O at 1.51 Å (O–H···O 174°)", "H2 and H4": "1 C at 1.09 to 1.10 Å", "H3": "2 O at 1.09 and 1.36 Å (177° apart)", "H5": "1 O at 1.03 Å, facing 1 O at 1.50 Å (O–H···O 175°)", "C": "2 H at 1.09 and 1.10 Å (108° apart) and 2 P at 1.79 and 1.81 Å (P–C–P 121°)", "P1 and P2": "3 O at 1.50 to 1.58 Å and 1 C at 1.79 to 1.81 Å", "O1, O2 and O5": "1 H at 1.02 to 1.09 Å, 1 P at 1.56 to 1.58 Å and 1 Na at 2.38 to 2.52 Å", "O3": "1 P at 1.50 Å and 1 Na at 2.30 Å", "O4 and O6": "1 H at 1.36 to 1.50 Å, 1 P at 1.51 to 1.52 Å and 1 Na at 2.29 Å"}, "lowest_mixture_of_other_formulas": [{"formula": "Na2HP3O9", "space_group": "P-1", "share_of_atoms": 0.5, "formation_energy_eV_per_atom": -2.28, "structure_is_from": "the Materials Project"}, {"formula": "CH5PO3", "space_group": "P2_1/c", "share_of_atoms": 0.333, "formation_energy_eV_per_atom": -1.091, "structure_is_from": "the Materials Project"}, {"formula": "CH4", "space_group": "I-43m", "share_of_atoms": 0.167, "formation_energy_eV_per_atom": -0.258, "structure_is_from": "the Materials Project"}], "energy_above_that_mixture_meV_per_atom": 30}, "measured": ["Measured at an unlisted temperature: a = 8.104 Å, b = 8.139 Å, c = 11.547 Å and β = 123.89° (Rao and Vidyasagar, Acta Crystallographica E, 2005; COD 2206690). The relaxed volume is 4.8% smaller. In the measured cell, the relaxed fractional coordinates put every atom but H within 0.14 Å of its measured place, and every H within 0.32 Å. A measured place of H is often rough, above all where it was found with X-rays, which hardly see H and put it too near the atom that it is bonded to.", "Measured: volume 10.54 Å³/atom (293 K, diffraction)."], "notes_on_the_results": {"notes": ["DFT reaches this structure both by itself and after a learned potential has taken the relaxation's first steps. No distortion of lower symmetry was looked for, except any that an order of spins or orbitals brings, so the crystal may be unstable against one.", "Through its 6 O, each Na shares corners with 6 P. Through its 1 C and 3 O, each P shares corners with 3 Na and 1 P (P–C–P 121°).", "The relaxed crystal is itself among the listed phases, one from the Materials Project, and the Materials Project or the COD lists a sample in its space group.", "No moments survive from a start with parallel spins.", "The band gap is indirect, from the zone-boundary point k = (0.5, 0, 0) to Γ. The least direct gap lies at Γ. Here k is in the reciprocal axes of the conventional cell."]}, "run_times": {"relaxation_and_ground_state": ["The learned potential PET-MAD, first guess at the structure, which DFT may not use (60 atoms): 27 s on 4 vCPUs (Intel Xeon).", "r²SCAN+rVV10 single point, 3 runs (60 atoms): from 16 s (18 k-points, spin-polarised) to 19 s (60 k-points) on 16 vCPUs (AMD EPYC), summing to 53 s.", "r²SCAN+rVV10 relaxation, 2 runs (60 atoms): 17 s (12 k-points, 9 steps) and 26 s (18 k-points, 10 steps) on 16 vCPUs (AMD EPYC).", "r²SCAN+rVV10 single point with band energies, 2 runs (60 atoms, 18 k-points): 14 s (bands at 15 k-points) and 35 s (bands at 69 k-points) on 16 vCPUs (AMD EPYC).", "Together these used 40 vCPU-minutes."]}}